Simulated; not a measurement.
{"formula": "La5Sb2Te2", "space_group": "Cmce", "property": "electric field gradients and quadrupole couplings", "method": {"name": "r²SCAN+rVV10", "program": "dft", "known_error": "In our tests on 74 crystals, none a known magnet or with a U, 83 quadrupole couplings lay typically 10% from the measured ones, but small ones can be far off, and in four salts with nearly degenerate d orbitals Fe's Mössbauer splittings were mostly 1.6 to 3 times too large."}, "notes": ["The gradients are for atoms at rest. Vzz is the tensor's principal value of largest size. A coupling is the size of eQVzz/h, for the isotope's tabulated quadrupole moment Q (Stone, IAEA, INDC(NDS)-0833, 2021). A site's number counts its element's sites in the structure's order.", "Spin–orbit coupling is left out, which can move the gradients at and beside Sb and Te. In our tests it moved some heavy elements' by next to nothing, and Bi's in Bi₂Se₃ by over half.", "The gradients are those of the magnetic state, whose order, uneven filling of the orbitals or slight distortion can give a site a gradient or an asymmetry that the structure's symmetry forbids. Where it makes a site's atoms differ, the largest is given. An NQR line leaves out the hyperfine field of that order, which would split it."], "caution": "Some of these results are doubtful; see the notes after them.", "structure": {"cell": {"a": 16.21, "b": 8.492, "c": 8.536}, "sites": [["La", "4a", 0, 0, 0], ["La", "16g", 0.1343, 0.1587, 0.3427], ["Sb", "8f", 0, 0.1436, 0.6433], ["Te", "8d", 0.1988, 0, 0]], "relaxed_in": "r²SCAN+rVV10", "starting_structure": "a calculated one from the Alexandria database"}, "values": {"sites": {"La1": {"Vzz_1e21_V_per_m2": 4.36, "asymmetry": 0.04, "isotope": "139La", "quadrupole_coupling_size_MHz": 21.7, "highest_NQR_line_MHz": 4.66}, "La2": {"Vzz_1e21_V_per_m2": 4.24, "asymmetry": 0.91, "isotope": "139La", "quadrupole_coupling_size_MHz": 21.1, "highest_NQR_line_MHz": 4.12}, "Sb": {"Vzz_1e21_V_per_m2": -5.34, "asymmetry": 0.15, "Vzz_axis": "at 88° to its shortest bond (to La)", "isotope": "121Sb", "quadrupole_coupling_size_MHz": 70.0, "highest_NQR_line_MHz": 20.9}, "Te": {"Vzz_1e21_V_per_m2": -4.34, "asymmetry": 0.27}}}, "ground_state": {"method": "r²SCAN+rVV10", "program": "dft", "energy_above_hull_meV_per_atom": 80, "magnetic_order": "ferromagnetic", "kind_of_order_is_decided_in_this_method": false}, "notes_on_the_results": {"notes": ["By Löwdin's projections, Sb's p orbital along the axis of Vzz holds 1.26 electrons, and the two across it 1.22 each on average. These counts move charge from anions to cations, so they compare only between sites with like neighbours, and to about 0.03 electron. In our tests an imbalance of under 0.2 electron followed the gradient poorly.", "At La1, La2 and Te, a coarser mesh of k-points may change the gradient by up to a quarter, or by 0.04 × 10²¹ V/m² where it is small.", "Where the asymmetry is near 1, Vzz's sign and axis say little.", "The remaining notes are on the crystal's structure and ground state.", "The magnetic order is undecided, since the lowest states are too close to rank with confidence. DFT often gives a metal weak moments that the real one lacks, so this one's may not be real."]}, "run_times": {"this_property": ["r²SCAN+rVV10 single point with electric field gradients, 2 runs (18 atoms, spin-polarised): 1.8 min (144 k-points) and 3.3 min (320 k-points) on 16 vCPUs (Intel Xeon).", "r²SCAN+rVV10 single point (18 atoms, 144 k-points, spin-polarised): 2.4 min on 16 vCPUs (Intel Xeon).", "Together these used 2.0 vCPU-hours."]}}